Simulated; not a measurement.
{"formula": "LaCoB5O10", "space_group": "P2_1/c", "property": "magnetic ground state among collinear orders", "method": {"name": "r²SCAN+U (U = 2.3 eV on Co)", "program": "dft", "known_error": "On oxides and halides with a U in our tests, it told rightly whether a magnet has a net moment or is an antiferromagnet in 158 of 184, missed measured ordered moments by 0.3 μB on average, and gave an order to 10 of 11 that really have none. Its competing phases and elements may have used one too. Put on one zero, their energies agreed within 0.13 meV per atom in nine of ten, but about one magnetic run in fifty ended in another state."}, "notes": ["The moments are spins alone, and a site's is that within a sphere whose radius is about 0.4 of its atom's shortest bond.", "A label such as O10 counts that element's sites, in the structure's order.", "In our tests on oxides, the gap in r²SCAN with a U missed measured ones by 0.5 eV on average, and was about as often too wide as too narrow."], "caution": "Some of these results are doubtful; see the notes after them.", "structure": {"cell": {"a": 8.801, "b": 7.631, "c": 12.674, "beta": 131.47}, "sites": [["La", "4e", 0.054, 0.1856, 0.2352], ["Co", "4e", 0.478, 0.5886, 0.8759], ["B", "4e", 0.0962, 0.6723, 0.6103], ["B", "4e", 0.1585, 0.5931, 0.0079], ["B", "4e", 0.2675, 0.0351, 0.0518], ["B", "4e", 0.3581, 0.583, 0.2677], ["B", "4e", 0.4896, 0.183, 0.9161], ["O", "4e", 0.032, 0.7195, 0.9924], ["O", "4e", 0.0836, 0.1085, 0.9145], ["O", "4e", 0.1202, 0.5387, 0.8913], ["O", "4e", 0.2193, 0.7222, 0.2418], ["O", "4e", 0.2268, 0.521, 0.6428], ["O", "4e", 0.3223, 0.535, 0.1392], ["O", "4e", 0.3171, 0.6251, 0.5098], ["O", "4e", 0.3278, 0.0786, 0.8149], ["O", "4e", 0.4383, 0.1538, 0.1274], ["O", "4e", 0.4404, 0.1552, 0.4336]], "relaxed_in": "r²SCAN+U (U = 2.3 eV on Co)", "starting_structure": "a measured one from the Crystallography Open Database"}, "values": {"magnetic_order": "ferromagnetic", "kind_of_order_is_decided_in_this_method": false, "net_moment_μB_per_formula_unit": 3.0, "magnetisation_T": 0.22, "site_moments_μB": {"Co": 2.63, "O10": 0.05}, "list_of_orders": [{"order": "parallel spins", "energy_meV_per_magnetic_atom": 0}, {"order": "spins opposed in none of the Co–Co pairs at 3.20 Å, none at 5.15 Å and all at 7.06 Å", "energy_meV_per_magnetic_atom": 0.0}, {"order": "spins opposed in none of the Co–Co pairs at 3.20 Å, half at 5.15 Å and half at 7.06 Å", "energy_meV_per_magnetic_atom": 0.0}, {"order": "spins opposed in none of the Co–Co pairs at 3.20 Å, all at 5.15 Å and none at 7.06 Å", "energy_meV_per_magnetic_atom": 0.0}, {"order": "spins opposed in all of the Co–Co pairs at 3.20 Å, none at 5.15 Å and none at 7.06 Å", "energy_meV_per_magnetic_atom": 2.0}]}, "ground_state": {"method": "r²SCAN+U", "program": "dft", "energy_above_hull_meV_per_atom": 0}, "notes_on_the_results": {"notes": ["By their coarse meshes of k-points, the list's energies can be several meV off.", "The magnetic order is undecided, since the lowest states are too close to rank with confidence. One of them has opposed spins and no net moment, and the values are for another.", "This is the lowest state found from 13 collinear starts. The list's distances and energies, per Co, are from rougher runs with fewer k-points, on the structure relaxed from parallel spins. In the rougher runs, an opposed order at +2.1 meV per Co has a gap in r²SCAN+U that is 0.06 eV wider than parallel spins'. The list leaves out further states, from 0.0 up.", "The electrons with a U may settle in several states, and this is the lowest that a search found in this cell."]}}